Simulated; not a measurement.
{"formula": "Sc5ZrN4", "space_group": "C2/m", "property": "orbital make-up of the electronic states", "method": {"name": "r²SCAN, with Löwdin's projections of the states", "program": "our DFT code", "known_error": "In our tests on 61 crystals, our DFT code and VASP agreed within 0.05 eV on a centre and 1 point on a share nine times in ten, but another choice of orbitals often changes a share by 10 to 60% of itself, and typically moves a centre by 0.1 eV, or by 0.3 for an early metal's d and 0.7 for a metal's p."}, "notes": ["Our DFT code projects the states on free atoms' orbitals, made orthogonal by Löwdin's method, and our own script averages over energy, so counts and shares are approximate.", "A shell's centre is the mean energy of the middle 80% of its filled states, over all its element's atoms, and its marks are the means around their 10% and 90% points. Its count includes its share of the bonds, so a formally empty shell has one too.", "What a shell has below the lowest energy that is counted, as in the 2s bands of N, O and F, is left out, so its count can be short.", "Energies are from the Fermi level, and states are counted down to −12 eV. A shell may have gaps between its marks, so its centre is a mean and needn't be a level. Weight in a distant band can pull a mark far out, and the centre too.", "Densities of states are of both spins, and are converged to about 5%, except beside narrow peaks and in dips. Those at the Fermi level are averaged over about 0.1 eV, so beside a steep edge they take in its tail.", "The rest of the states lies in shells that aren't named, such as most elements' outer s, or in no orbital, as between the atoms. Most metals' empty p shells aren't projected on, so their neighbours' counts and shares take in part of that weight.", "The d shell of Sc is wide enough to take in part of the neighbours' states, so its weight in the filled states and at the Fermi level can be too high."], "structure": {"cell": {"a": 13.951, "b": 3.214, "c": 6.481, "beta": 103.47}, "sites": [["Sc", "2a", 0, 0, 0], ["Sc", "4i", 0.3332, 0, 0.6497], ["Sc", "4i", 0.3372, 0, 0.1848], ["Zr", "2c", 0, 0, 0.5], ["N", "4i", 0.1686, 0, 0.5874], ["N", "4i", 0.4996, 0, 0.2467]], "relaxed_in": "r²SCAN", "starting_structure": "a calculated one from the Alexandria database"}, "values": {"filled_shells": {"Sc 3d": {"electrons_per_atom": 1.6, "centre_eV": -2.58, "lower_mark_eV": -5.2, "upper_mark_eV": -0.4}, "Zr 4d": {"electrons_per_atom": 2.4, "centre_eV": -3.75, "lower_mark_eV": -5.8, "upper_mark_eV": -0.5}, "N 2p": {"electrons_per_atom": 4.2, "centre_eV": -4.45, "lower_mark_eV": -5.7, "upper_mark_eV": -3.4}}, "states_at_the_fermi_level_per_eV_per_atom": 0.31, "mean_states_per_eV_per_atom_in_ranges_from_the_fermi_level": {"−1.5 to 0 eV": 0.38, "−0.3 to 0 eV": 0.31, "0 to 0.3 eV": 0.43, "0 to 1.5 eV": 0.53}, "shares_at_the_fermi_level_percent": {"Sc 3d": 74, "Zr 4d": 15, "N 2p": 6, "the rest": 5}, "states_at_the_fermi_level_per_eV_per_atom_of_its_element": {"Sc 3d": 0.46, "Zr 4d": 0.47, "N 2p": 0.048}}, "ground_state": {"method": "r²SCAN", "program": "our DFT code", "energy_above_hull_meV_per_atom": 58, "magnetic_order": "none"}, "notes_on_the_results": {"notes": ["Within 1.5 eV of the Fermi level the density of states, per eV and atom and averaged over about 0.1 eV, is highest (0.68) at +0.60 eV. Within 1.5 eV of the Fermi level it is lowest (0.21) at the lower end of that range."]}, "run_times": {"this_property": ["Our DFT code, r²SCAN single point with density of states (10 atoms, 726 k-points, 4,851-point k-mesh for the density of states): 44 s on 16 vCPUs (AMD EPYC)."]}}